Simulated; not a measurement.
{"formula": "Hf6FeBi2", "space_group": "P-62m", "property": "Bader charges", "method": {"name": "r²SCAN, with Bader's analysis of the density", "program": "our DFT code", "known_error": "In our tests on over 100 crystals, our DFT code's and VASP's mean charges of an element differed by 0.01 e in the median, and by about 0.3 e at most, in perchlorates, where our DFT code's match a calculation with all the electrons."}, "notes": ["A Bader charge is not an oxidation state: in a salt it's usually smaller, and in an alloy it also counts how the atoms share the space.", "Our own script averages the atoms' charges, and gives any maximum of the density on a bond between two like atoms of a non-metal or metalloid to those atoms.", "Electrons between the atoms, as in an electride, count as an atom's unless the density has a maximum there.", "The values leave out spin–orbit coupling.", "These calculations were built for searches that have targets. A number that is said to meet or count for no target, or not to be judged, is one that we don't rely on.", "The remaining notes are on the crystal's structure and ground state.", "r²SCAN puts the magnetic metals Cr, Fe and Co too low in energy beside many of their compounds, so one that has been made can seem unstable, most of all where that element is among its competing phases.", "r²SCAN can give a metal moments that are too large, or that the real one lacks, and can choose the wrong order."], "caution": "The crystal's structure or ground state is in some doubt; see the notes after the results.", "values": {"mean_charges_e": {"Hf": 0.9, "Fe": -2.08, "Bi": -1.65}, "mean_basin_volumes_Å3": {"Hf": 18.4, "Fe": 20.9, "Bi": 30.9}}, "structure": {"cell": {"a": 7.809, "c": 3.653}, "sites": [["Hf", "3f", 0.3872, 0, 0], ["Hf", "3g", 0.7642, 0, 0.5], ["Fe", "1a", 0, 0, 0], ["Bi", "2d", "1/3", "2/3", 0.5]], "relaxed_in": "r²SCAN", "starting_structure": "a calculated one from the Open Quantum Materials Database"}, "ground_state": {"method": "r²SCAN", "program": "our DFT code", "energy_above_hull_meV_per_atom": 14, "magnetic_order": "antiferromagnetic", "kind_of_order_is_decided_in_this_method": false}, "repeats": [{"of": "Bader's analysis", "report": ["The program critic2 divided VASP's r²SCAN density of our DFT code's structure among the atoms by Bader's method.", "This run departs from the one that found the crystal's state: a moment differs by 3.49 μB. So one of the two isn't converged, or they are in different states. Both runs are VASP's, so its figures, which follow, aren't judged. Bader charges, in e, as each element's mean: Hf +0.87, Fe −2.01 and Bi −1.62."]}], "notes_on_the_results": {"notes": ["The remaining notes are on the crystal's structure and ground state.", "The magnetic order is undecided, since the lowest states are too close to rank with confidence.", "In its magnetic order, a distortion strains the crystal by up to 0.2% and shifts atoms by up to 0.04 Å, which is averaged out in the structure that is given."]}, "run_times": {"this_property": ["Our DFT code, r²SCAN single point with Bader charges (18 atoms, 336 k-points, spin-polarised): 7.5 min on 16 vCPUs (Intel Xeon)."]}}